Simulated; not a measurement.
{"property": "capture of carriers at a defect's level", "host": "4H-SiC", "formula": "SiC", "space_group": "P6_3mc", "defect": "P on a site of Si next to a vacancy of C", "symbol": "P_Si–v_C", "level": "(+2/+1)", "lies_on": "the quasi-cubic site of C and the quasi-cubic site of Si", "series": ["Capture at the levels of P_Si–v_C in 4H-SiC", "Capture at the (+2/+1) level of P_Si in 4H-SiC, alone and with a neighbouring defect", "Capture at the (+2/+1) level of v_C in 4H-SiC, alone and with a neighbouring defect"], "method": "Every value is calculated by DFT, and not measured, in our plane-wave PAW DFT code. Each is under its method's name: the screened hybrid HSE06; DD-r²SCAN, which is r²SCAN with a share of 1/ε∞ = 0.151 of unscreened exact exchange; the middle-range hybrid HISS; or plain r²SCAN, whose gap is too narrow. The cell has 160 sites, on r²SCAN's lattice, with a shifted 2×2×2 k-mesh and smooth cutoffs centred on 390 eV (HSE06, DD-r²SCAN, HISS and r²SCAN). Each charge's start came from a search of many sites, shapes and spins in r²SCAN and HSE06, on an earlier build. HSE06 relaxed those starts. To find two states that a downhill path joins, one charge's structure is then given the other charge and relaxed. Each method relaxed both states at those spins, and followed each along the line through the minima, with closed shells kept unpolarised. Lower electronic states were searched for at both minima's structures, and not at the other points. The points take a looser SCF tolerance than the default, which moved a test's energy by under 0.2 meV. Where the carrier leaves its orbital on the defect, the difference of the two curves is extended as a straight line. Levels have Kumagai and Oba's correction (Phys. Rev. B 89, 195205), and count from that method's own band edges. The ions beyond the cell are added, as a second vibration that a point charge displaces, to the relaxation energies, Huang–Rhys factors, light, barriers and cross-sections. Cross-sections follow Alkauskas, Yan and Van de Walle (Phys. Rev. B 90, 075202), on each method's anharmonic curves. All take HSE06's electron–phonon coupling with the bands within 26 meV of the edge, uncorrected for the cell's charge, and a point charge's Sommerfeld factor at HSE06's harmonic mean mass. That analysis is by our own code. There is no spin–orbit coupling, dispersion term, vibrational entropy or narrowing of the gap by vibrations.", "lab_check": {"result": "This kind missed most of the marks that were set before it was compared with measurements. Only its levels passed. The figures are HSE06's, mostly for Si, Ge and GaN, and no gate oxide or silicon nitride was checked.", "levels": "Passed in HSE06 and DD-r²SCAN, and missed in the other two. 55 of 57 were found, and missed by 0.13 eV on average (10% of the gap), and by up to 0.67. DD-r²SCAN's missed by 0.13, HISS's by 0.18 and r²SCAN's by 0.28. Differences within a host missed by 0.14 eV, which is 90% of their mean size, though those over 0.2 eV had the right sign in 93% of pairs. The only three in oxides (Ga₂O₃ and ZnO) were all about 0.4 eV too shallow (34 to 71% of their depth). HSE06's gaps of GaN and AlN are 8% too narrow, and the other hybrids' 5 to 16% too wide. Oxides' gaps may be further off.", "relaxation_energies": "Missed. 20 were too large by 0.17 eV on average (53% of the measured mean), as an offset and not a factor, and the other hybrids' were larger still. In GaN about 0.07 eV of that comes from how the measured ones are defined. Changes within a host were good to 28%, and those over 0.1 eV had the right sign in 96% of pairs. Ten phonon energies were 37% too low, largely as they leave out the ions beyond the cell.", "light": "Missed. All 16 energies were too low, by 0.45 eV on average (17%; DD-r²SCAN's missed by 12% and HISS's by 11%) and by up to 1.3 in ZnO, though changes over 0.2 eV within a host all had the right sign. Ten widths in GaN were within 11% on average, but their order was unreliable.", "cross_sections": "Missed badly. 30 of 44 got a value. The 16 that release under three times their relaxation energy were off by a median factor of 10, and by up to 10⁵. The other 14 were off by a median factor of about 6,000, and by up to 10¹⁰ or more, nearly all too low, as were all 7 at attractive centres.", "barriers": "Missed. The cross-sections' own had a value for only 11, which missed by 0.02 eV on average, or as much as their size. Of the 16 classical barriers on the curves, 8 were under 0.1 eV, and the rest were 0.12 to 2.3 eV. So a high barrier or a small cross-section here doesn't show that the real capture is slow."}, "known_error": "A random sample, of 69 levels of 25 defects, was repeated in HSE06 in a cell about twice as large, at one k-point. In gaps over 2 eV the levels moved by 0.3% of the gap on average, the relaxation energies by 1.5% of their mean and the barriers by 5% of theirs. In narrower gaps those were 1.3%, 7% and 27%, the last mostly in a few cases. Cross-sections typically moved under twofold, but at worst by over 10⁵ (in Ge). By the later, fuller set of those repeats, about one in nine distances between the minima, and one in seven Huang–Rhys factors, moved by 10% or more. Searching 26 crossings in all coordinates changed their barriers by about 20% of their mean, and lowered 5 by over 0.1 eV. In a small cell, VASP's HSE06 repeated 172 sums of the two relaxation energies to 0.3% of their mean in the wider gaps, and to 0.5% in the narrower. In one more it ended in another electronic state, and was 55% higher. A barrier that rests on an extended curve is rough. Searching 61 defects again, with three times the random moves, found a lower state at 7 of their 183 stable charges (4%).", "definitions": "Q is the mass-weighted distance along the straight line from the higher charge's minimum (x = 0) to the lower's (x = 1). A charge's relaxation energy is its energy at the other's structure above its own minimum. Its phonon energy is from the cell's curvature along Q about that minimum, and its Huang–Rhys factor counts the phonons in its relaxation. A barrier on the curves is the least classical energy at which the two states meet, with the carrier at its band's edge. Tunnelling or a crossing off the line can make a real activation energy far lower, and a repulsive centre's field adds to it. Marcus's is (released − λ)²/4λ, for the mean relaxation energy λ, where the two are within twofold. A capture is inverted if it releases more than the final charge's relaxation energy. Light's energies are vertical ones, between the level and that band's edge. They're given where they lie in the gap and both charges keep the carrier on the defect, and don't show that it glows. A width is at half height, for a Gaussian. It takes one vibration along the line for all those in the cell, and so is narrower than they would give wherever soft and stiff ones both take part. A cross-section is for direct capture by many phonons alone, into one final structure, and is the coefficient over √(3kT/m), with the density-of-states mass. It leaves out capture through excited or hydrogen-like states, other vibrations, Auger capture and light, so a real one can be far larger. The carrier is taken to be in its band, though many oxides trap holes by themselves. A host's atom between the sites, with an empty site beside it, has sometimes just swung aside by about 1 Å, with its bonds whole. A small v is a vacancy.", "notes_with_values_in_HSE06_unless_they_name_another_method": ["Some of these results are doubtful; see the notes after them."], "band_gap_eV": {"HSE06": 3.14, "DD-r²SCAN": 3.5, "HISS": 3.68, "r²SCAN": 2.61}, "level_above_valence_band_eV": {"HSE06": 0.95, "DD-r²SCAN": 1.16, "HISS": 1.28, "r²SCAN": 0.65}, "distance_between_the_minima_u½Å": {"HSE06": 1.21, "DD-r²SCAN": 1.2, "HISS": 1.22, "r²SCAN": 1.18}, "longest_move_of_an_atom_Å": {"HSE06": 0.11, "DD-r²SCAN": 0.11, "HISS": 0.11, "r²SCAN": 0.11}, "part_of_each_relaxation_energy_from_ions_beyond_the_cell_eV": 0.09, "states": [{"charge": 2, "net_spin_μB": 1, "structure_in_HSE06": "One P lies on a 4-fold site of Si, with 3 C at 1.81 Å. A 4-fold site of C is empty, 1.98 Å from the P.", "relaxation_energy_eV": {"HSE06": 0.46, "DD-r²SCAN": 0.46, "HISS": 0.5, "r²SCAN": 0.43}, "phonon_energy_meV": {"HSE06": 45, "DD-r²SCAN": 46, "HISS": 47, "r²SCAN": 45}, "Huang_Rhys_factor": {"HSE06": 8.8, "DD-r²SCAN": 8.9, "HISS": 9.3, "r²SCAN": 8.3}}, {"charge": 1, "net_spin_μB": 0, "structure_in_HSE06": "One P lies on a 4-fold site of Si, with 3 C at 1.85 Å. A 4-fold site of C is empty, 1.93 Å from the P.", "relaxation_energy_eV": {"HSE06": 0.45, "DD-r²SCAN": 0.46, "HISS": 0.48, "r²SCAN": 0.42}, "phonon_energy_meV": {"HSE06": 47, "DD-r²SCAN": 47, "HISS": 48, "r²SCAN": 46}, "Huang_Rhys_factor": {"HSE06": 8.5, "DD-r²SCAN": 8.5, "HISS": 8.9, "r²SCAN": 8.0}}], "electron_capture": {"reaction": "P_Si–v_C(+2) + e⁻ → P_Si–v_C(+1)", "centre": "attractive", "energy_released_eV": {"HSE06": 2.19, "DD-r²SCAN": 2.34, "HISS": 2.4, "r²SCAN": 1.96}, "barrier_on_the_curves_eV": {"DD-r²SCAN": "over 2.5", "HISS": "over 2.5"}, "Marcus's_barrier_eV": {"HSE06": 1.67, "DD-r²SCAN": 1.92, "HISS": 1.86, "r²SCAN": 1.37}, "emitted_light_eV": {"HSE06": 1.74, "DD-r²SCAN": 1.88, "HISS": 1.91, "r²SCAN": 1.53}, "its_width_at_0_K_eV": {"HSE06": 0.38, "DD-r²SCAN": 0.38, "HISS": 0.4, "r²SCAN": 0.37}, "absorbed_light_that_frees_the_carrier_eV": {"HSE06": 2.65, "DD-r²SCAN": 2.8, "HISS": 2.89, "r²SCAN": 2.38}, "doubts_on_the_cross_section": "In HSE06 the capture releases over three times its relaxation energy, where one vibration gives far too little, and other routes usually take over. An attractive centre often captures much faster through its hydrogen-like states.", "direct_multiphonon_cross_section_at_300_K_cm²": {"HSE06": "under 1e-24", "DD-r²SCAN": "under 1e-24", "HISS": "under 1e-24", "r²SCAN": 2.5e-24}, "in_HSE06": {"coupling_eV_per_u½Å": 0.0044, "coupling_taken_at": "P_Si–v_C(+1)", "Sommerfeld_factor_at_300_K": 19.0}}, "hole_capture": {"reaction": "P_Si–v_C(+1) + h⁺ → P_Si–v_C(+2)", "centre": "repulsive", "energy_released_eV": {"HSE06": 0.95, "DD-r²SCAN": 1.16, "HISS": 1.28, "r²SCAN": 0.65}, "barrier_on_the_curves_eV": {"r²SCAN": 0.03}, "Marcus's_barrier_eV": {"HSE06": 0.14, "DD-r²SCAN": 0.27, "HISS": 0.32, "r²SCAN": 0.03}, "emitted_light_eV": {"HSE06": 0.5, "DD-r²SCAN": 0.7, "HISS": 0.79, "r²SCAN": 0.22}, "its_width_at_0_K_eV": {"HSE06": 0.39, "DD-r²SCAN": 0.4, "HISS": 0.41}, "absorbed_light_that_frees_the_carrier_eV": {"HSE06": 1.4, "DD-r²SCAN": 1.62, "HISS": 1.77, "r²SCAN": 1.08}, "doubts_on_the_cross_section": "The coupling along the line is very weak, as it is where symmetry forbids it, so other vibrations, or a band just past the edge, may carry the capture.", "direct_multiphonon_cross_section_at_300_K_cm²": {"HSE06": 1.2e-22, "DD-r²SCAN": 1.3e-23, "HISS": 5.4e-24, "r²SCAN": 8.4e-22}, "its_range_among_the_hybrids_in_decades": 1.3, "in_HSE06": {"coupling_eV_per_u½Å": 0.0003, "coupling_taken_at": "P_Si–v_C(+2)", "Sommerfeld_factor_at_300_K": 0.0028, "coefficient_at_300_K_cm³_per_s": 1.1e-15, "cross_section_cm²": {"150 K": 1.4e-23, "450 K": 3.8e-22}, "its_activation_energy_near_300_K_eV": 0.08}}, "agreement_between_methods": {"the_level_lies": {"in the gap's lower half": "HSE06, DD-r²SCAN, HISS and r²SCAN"}, "the_lower_barrier_on_the_curves_is": {"the hole's": "HSE06, DD-r²SCAN, HISS and r²SCAN"}, "the_electron's_capture_is": {"inverted": "HSE06, DD-r²SCAN, HISS and r²SCAN"}, "the_hole's_capture_is": {"inverted": "HSE06, DD-r²SCAN, HISS and r²SCAN"}, "range_of_λ_among_the_hybrids_as_percent_of_its_mean": 8}, "atoms_in_HSE06": {"orbital_that_takes_the_carrier": "By Löwdin's projections at x = 0.5 and one k-point, which can make like atoms differ, it has 38% on P1 (mostly p), 7% on Si3 (mostly p), 7% on Si1 (mostly p) and 7% on Si2 (mostly p), and 5% on the half of the atoms that is furthest from the defect.", "bonds_and_near_distances_that_change_most_Å_from_+2_to_+1": ["Si2–Si1 3.188 → 3.004", "Si1–Si3 3.190 → 3.007", "Si2–Si3 3.194 → 3.018", "C3–P1 1.813 → 1.850", "C2–P1 1.813 → 1.850", "C1–P1 1.811 → 1.848", "Si6–C1 1.924 → 1.888", "Si5–C3 1.923 → 1.888", "Si4–C2 1.923 → 1.888"], "shortest_distances_between_a_vacancy's_neighbours_Å": ["Si–Si 3.19 → 3.00 (3.08 in the perfect crystal)", "Si–Si 3.19 → 3.01 (3.08 in the perfect crystal)", "Si–Si 3.19 → 3.02 (3.08 in the perfect crystal)", "Si–P 3.26 → 3.17 (3.08 in the perfect crystal)", "Si–P 3.26 → 3.17 (3.08 in the perfect crystal)", "Si–P 3.26 → 3.17 (3.08 in the perfect crystal)"], "columns": "atom | place at x = 0, in Å from the defect's middle | move to x = 1, in Å | moments at x = 0 and 1, in μB | Bader charges likewise", "nearest_atoms": ["P1 | 0.00 0.00 -0.99 | 0.00 0.00 0.05 | 0.31 0.00 | 1.71 1.39", "C1 | -1.49 -0.86 -1.54 | -0.01 0.00 -0.04 | 0.05 0.00 | -2.58 -2.60", "C2 | 1.50 -0.86 -1.54 | 0.01 0.00 -0.04 | 0.05 0.00 | -2.57 -2.60", "C3 | 0.00 1.73 -1.54 | 0.00 0.01 -0.04 | 0.05 0.00 | -2.57 -2.60", "Si4 | 1.53 -0.89 -3.46 | 0.00 0.00 -0.01 | 0.02 0.00 | 2.85 2.86", "Si5 | 0.00 1.77 -3.47 | 0.00 0.00 -0.01 | 0.02 0.00 | 2.85 2.86", "Si6 | -1.53 -0.89 -3.47 | 0.00 0.00 -0.01 | 0.02 0.00 | 2.85 2.86"]}, "curves_in_HSE06": {"columns": "x | Q in u½Å | the cell's energy in eV above its own minimum, of P_Si–v_C(+2) | of P_Si–v_C(+1). Brackets mark a point that the curve leaves out, as one charge's electrons are changing their state there or before it, and a dash one that wasn't obtained.", "points": ["-2.83 | -3.42 | 2.571 | (4.298)", "-2.03 | -2.45 | 1.383 | 2.893", "-1.30 | -1.58 | 0.590 | 1.772", "-0.62 | -0.75 | 0.137 | 0.916", "0.00 | 0.00 | 0.000 | 0.361", "0.25 | 0.30 | 0.023 | 0.206", "0.50 | 0.60 | 0.091 | 0.093", "0.75 | 0.91 | 0.206 | 0.023", "1.00 | 1.21 | 0.367 | 0.000", "2.24 | 2.71 | 1.831 | 0.609", "2.86 | 3.46 | (2.896) | 1.409", "3.51 | 4.24 | – | 2.612"]}, "host_crystal": {"primitive_cell_Å": ["3.0779 0.0000 0.0000", "-1.5390 2.6655 0.0000", "0.0000 0.0000 10.0772"], "supercell_matrix": [[0, 4, 0], [2, -1, -1], [-5, -2, 0]], "nearest_image_Å": 12.3, "means_over_directions_in_r²SCAN": {"optical_permittivity": 6.64, "static_permittivity": 10.0, "mean_longitudinal_optical_phonon_meV": 121}, "masses_of_one_band_and_valley_in_HSE06": {"electron": {"density_of_states": 0.35, "harmonic_mean": 0.34}, "hole": {"density_of_states": 1.6, "harmonic_mean": 0.68}}}, "notes_on_the_results": {"notes_with_values_in_HSE06_unless_they_name_another_method": ["This P_Si–v_C(+1) lies 0.04 eV above the lowest that was found at that charge, which lies on the hexagonal site of C and the hexagonal site of Si. The level between the two charges' lowest states, which needs a change of site, is at 0.91 eV from the valence band's edge."]}, "run_times": ["HSE06 relaxation and search for lower electronic states in our DFT code, 3 runs (159 atoms): 19 to 21 s each on one H100.", "HSE06 in our DFT code: both charges' relaxations, the points of both curves, and the searches for lower electronic states (159 atoms): 194 s on one H100.", "HSE06 relaxation of the perfect supercell, and band edges in the primitive cell, in our DFT code (160 atoms): 12 s on one H200.", "HSE06 electron–phonon couplings with the band edges in our DFT code (159 atoms): 113 s on one H100.", "DD-r²SCAN in our DFT code: both charges' relaxations, the points of both curves, and the searches for lower electronic states (159 atoms): 202 s on one H100.", "DD-r²SCAN relaxation of the perfect supercell, and band edges in the primitive cell, in our DFT code (160 atoms): 15 s on one H100.", "HISS in our DFT code: both charges' relaxations, the points of both curves, and the searches for lower electronic states (159 atoms): 266 s on one H100.", "HISS relaxation of the perfect supercell, and band edges in the primitive cell, in our DFT code (160 atoms): 33 s on one H200.", "r²SCAN in our DFT code: both charges' relaxations, the points of both curves, and the searches for lower electronic states (159 atoms): 771 s on 32 vCPUs (AMD EPYC 9755).", "r²SCAN relaxation of the perfect supercell, and band edges in the primitive cell, in our DFT code (160 atoms): 17 s on 32 vCPUs (AMD EPYC)."]}